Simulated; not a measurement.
{"formula": "NbNi2TeSe2", "space_group": "P2_1/m", "property": "Bader charges", "method": {"name": "r²SCAN+rVV10, with Bader's analysis of the density", "program": "our DFT code", "known_error": "In our tests on over 100 crystals, our DFT code's and VASP's mean charges of an element differed by 0.01 e in the median, and by about 0.3 e at most, in perchlorates, where our DFT code's match a calculation with all the electrons."}, "notes": ["Sites are numbered by element in the order of the structure's list, and are given only where an element's atoms differ by 0.05 e or more.", "A Bader charge is not an oxidation state: in a salt it's usually smaller, and in an alloy it also counts how the atoms share the space.", "Our own script averages the atoms' charges, and gives any maximum of the density on a bond between two like atoms of a non-metal or metalloid to those atoms.", "Electrons between the atoms, as in an electride, count as an atom's unless the density has a maximum there.", "The values leave out spin–orbit coupling."], "caution": "The crystal's structure or ground state is in some doubt; see the notes after the results.", "structure": {"cell": {"a": 7.257, "b": 3.524, "c": 10.061, "beta": 106.88}, "sites": [["Ni", "2e", 0.051, 0.25, 0.4328], ["Ni", "2e", 0.5924, 0.25, 0.0914], ["Nb", "2e", 0.2237, 0.25, 0.6963], ["Te", "2e", 0.6049, 0.25, 0.8379], ["Se", "2e", 0.7255, 0.25, 0.4949], ["Se", "2e", 0.9332, 0.25, 0.1823]], "relaxed_in": "r²SCAN+rVV10", "starting_structure": "a calculated one from the Open Quantum Materials Database"}, "values": {"mean_charges_e": {"Ni": 0.01, "Nb": 1.45, "Te": -0.17, "Se": -0.64}, "charges_of_unlike_sites_e": {"Ni1": 0.04, "Ni2": -0.02, "Se1": -0.62, "Se2": -0.67}, "mean_basin_volumes_Å3": {"Ni": 12.3, "Nb": 13.4, "Te": 31.6, "Se": 26.8}}, "ground_state": {"method": "r²SCAN+rVV10", "program": "our DFT code", "energy_above_hull_meV_per_atom": 39, "magnetic_order": "none"}, "notes_on_the_results": {"notes": ["The remaining notes are on the crystal's structure and ground state.", "Another structure of this formula, one from OQMD in space group P2_1/m too but with its atoms arranged differently, lies 14 meV per atom below the crystal."]}, "run_times": {"this_property": ["Our DFT code, r²SCAN+rVV10 single point with Bader charges (12 atoms, 336 k-points): 30 s on 16 vCPUs (Intel Xeon)."]}}